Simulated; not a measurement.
{"fragment": "TiI3", "formula": "TiI3", "face": "Ti₅Si₃(0001)", "about": "Part of a network of reactions for the thermal atomic layer deposition of Ti5Si3 on itself. The slab was cut from the crystal at rev-vdW-DF2's lattice (a = 7.444, c = 5.105 Å), and is 7.7 Å thick, with its lowest 53% of atoms held and Si and Ti outermost. In rev-vdW-DF2 it had the lowest surface energy of 13 endings of 3 low-index faces that aren't polar, each in its smallest cell, at chemical potentials midway between those of the film's equilibria with its two neighbouring solids. It's a magnet in rev-vdW-DF2, with up to 0.3 μB on an atom, and the learned potentials that proposed its structures take no spin. In rev-vdW-DF2's tests of this slab with Cl, CO and an adatom, a finer k-mesh than the energies' moved an energy of adsorption by up to 0.005 eV (0.2%), and more held layers by 0.08 eV (3.8%), where the percentages are of those energies' mean size. The moments lie in the slab's held underside, and the calculated crystal has none. They vary by a few μB a cell with the method and the k-mesh, at little cost in energy. r²SCAN+rVV10 would make the clean slab a stronger magnet, and 10 meV an atom lower than without spin, but that state isn't used.", "method": "Plane-wave PAW DFT. rev-vdW-DF2 made the structures and vibrations, from starts that learned potentials proposed, and r²SCAN+rVV10, optB88-vdW and RPBE are single points on those structures. optB88-vdW is close kin to rev-vdW-DF2, so their agreement shows little, and RPBE has no dispersion, so it binds large fragments too weakly. A star marks what is adsorbed. Each fragment is alone in its cell on a clean face, where a film that grows is crowded and rough. Energies are electronic, with no zero-point energy unless they say so. The slab is Ti54Si36, with its lowest 48 atoms held, in a cell of 1.44 nm² by 25 Å, with a dipole correction. Its k-mesh is 2×2 shifted for structures and 3×3 shifted for energies, which are extrapolated from a Gaussian smearing of 0.2 eV. Each energy had a search for lower electronic states. rev-vdW-DF2's also tested for a magnet, and the other methods have spin only where it found one. Free molecules and solids were relaxed in rev-vdW-DF2 too, in cells and meshes of their own, and each method has one cutoff for them and the slab. Atoms count as bonded within 1.22 times the sum of their covalent radii plus 0.1 Å, and hollows of different stacking aren't told apart. Wavenumbers are with the slab held still, so by the reduced mass the stretch of a bond to one of its atoms is too low, by up to about half where that atom is much the lighter.", "search": "The learned potential PET-MAD relaxed 112 starts, which were made by docking it at random sites. It then tried 64 changes to the lowest. Another learned potential relaxed 144 more starts. DFT relaxed 2 of the proposed structures.", "known_errors": ["Against 9 binding energies of H, O and small molecules on Ru, Rh and Ir, derived from measurements, the mean absolute error was 0.33 eV (29% of the mean size) in rev-vdW-DF2, 0.49 (43%) in r²SCAN+rVV10, 0.33 (29%) in optB88-vdW and 0.29 (25%) in RPBE. In rev-vdW-DF2, all of them were too strong. RPBE's error is mostly that of NH₃ and two alkanes, which it binds too weakly or not at all. In rev-vdW-DF2, 7 differences between them of over 0.2 eV (0.61 on average) were 25% off, and 100% had the right sign. So rev-vdW-DF2 missed our pass mark (0.2 eV and 25%, with differences under 50% off and 85% right in sign). Trends between faces are barely tested. No measured case had a halogen, a precursor or a large ligand, or was on Mo or a compound.", "In all 26 whole reactions that were checked against tabulated enthalpies (of metal halides, carbonyls and RuO₄), all four methods put the way from the gaseous precursor to the film too far uphill, by a mean 1.6 to 1.9 eV a molecule (47% to 57% of the mean size). Their spread doesn't show this error, and how it's shared among the steps is unknown.", "A random 75 early fragments were searched again, about three times as hard and from another seed. In rev-vdW-DF2 that found a state over 0.1 eV lower (3% of a mean formation energy) in 6 of them, by at most 0.8 eV. The larger ones among them had had about 50 to 65 starts on PET-MAD, where later ones have 112."], "first_starts_that_became_something_else_on_PET-MAD": {"TiI2* + I*": 42, "TiI* + 2 I*": 11}, "adsorption_energy_eV": {"reaction": "TiI3(g) → TiI3*", "unpaired_electrons_in_the_gas": 1, "rev-vdW-DF2": -4.95, "optB88-vdW": -4.84, "RPBE": -3.4, "range": "1.55 eV, 35% of their mean size (0.11 eV without RPBE)", "signs": "agree"}, "formation_energy_eV": {"reaction": "Ti(solid) + 3 HI(g) → TiI3* + 1.5 H2(g)", "rev-vdW-DF2": -7.34, "r²SCAN+rVV10": -7.73, "optB88-vdW": -7.47, "RPBE": -6.0, "range": "1.73 eV, 24% of their mean size (0.39 eV without RPBE)", "signs": "agree"}, "desorption": {"about": "Whole, by detailed balance with an ideal gas, assuming that every collision sticks with no barrier, on 15 sites a nm². It may react sooner. The adsorbate's atoms vibrate harmonically on a rigid slab, with imaginary modes and those under 50 cm⁻¹ raised to that, which understates the entropy of what is loosely bound.", "°C": [200, 300, 400], "rev-vdW-DF2_zero_point_change_on_adsorbing_eV": 0.02, "free_energy_of_adsorption_at_10_Pa_eV": {"rev-vdW-DF2": [-3.5, -3.21, -2.93], "optB88-vdW": [-3.39, -3.1, -2.82], "RPBE": [-1.95, -1.67, -1.38]}, "log10_rate_constant_per_s": {"rev-vdW-DF2": [-33.7, -24.7, -18.4], "optB88-vdW": [-32.5, -23.7, -17.6], "RPBE": [-17.2, -11.1, -6.8], "range": [16.5, 13.6, 11.6], "range_without_RPBE": [1.2, 1.0, 0.8]}}, "in_rev-vdW-DF2": {"bonded": "Ti to 3 Si and 4 Ti; I to 1 Ti (×3)", "bonds_to_the_slab_Å": {"Ti1–Ti(s)": [2.63, 3.15, 3.15, 3.15], "Ti1–Si(s)": [2.74, 2.74, 2.74], "I2–Ti(s)": [2.78], "I3–Ti(s)": [2.78], "I4–Ti(s)": [2.78]}, "own_bonds_Å": {"Ti1–I2": 2.83, "Ti1–I3": 2.83, "Ti1–I4": 2.83}, "bader_charge_e": -0.38, "bader_charges_e": {"Ti1": 1.22, "I2": -0.53, "I3": -0.53, "I4": -0.53}, "work_function_eV": {"clean": 4.54, "with_it": 4.71}, "d_band_centre_of_the_bonded_atoms_when_clean_eV": 1.02, "moment_of_the_cell_μB": {"clean": 2.07, "with_it": 4.54}, "largest_move_of_a_slab_atom_Å": 0.2, "wavenumbers_cm-1": "28 33 33 56 56 76 97 97 108 185 185 209", "poses_and_their_eV_above_it_on_the_structures_mesh": [["Ti to 3 Si and 4 Ti; I to 1 Ti (×3)", 0.0], ["Ti to 1 Si and 2 Ti; I to 1 Ti (×3)", 1.0]], "structure_Å": "Ti1 0.00 0.00 1.38; I2 1.89 1.60 2.75; I3 0.44 -2.43 2.75; I4 -2.33 0.84 2.75; Ti(s) 0.00 0.00 -1.26; Ti(s) 2.15 1.84 -0.01; Ti(s) 0.51 -2.78 -0.01; Ti(s) -2.67 0.95 -0.01; Si(s) 2.15 -0.82 -0.12; Si(s) -1.78 -1.45 -0.12; Si(s) -0.36 2.27 -0.12"}, "notes_on_the_results": {"doubts": ["It has no spin in r²SCAN+rVV10, which would make the slab a stronger magnet. Its energy includes rev-vdW-DF2's change with spin less the clean slab's, of -0.06 eV."]}, "run_times": ["a search for a fragment's poses with the learned potential PET-MAD (94 atoms): 570 s on 16 vCPUs (AMD EPYC).", "relaxations with a learned potential, and not DFT (94 atoms): 16 s on one shared H100.", "rev-vdW-DF2 relaxation of a slab, 3 runs (90 to 94 atoms): 360 to 1,836 s each on 16 vCPUs (AMD EPYC, Intel Xeon).", "rev-vdW-DF2 single point on a slab, with a search for lower electronic states, 5 runs (90 to 94 atoms): 38 to 9,352 s each on 16 vCPUs (AMD EPYC, Intel Xeon).", "r²SCAN+rVV10 single point on a slab, with a search for lower electronic states, 2 runs (90 to 94 atoms): 334 to 363 s each on 16 vCPUs (Intel Xeon).", "optB88-vdW single point on a slab, with a search for lower electronic states, 2 runs (90 to 94 atoms): 889 to 1,069 s each on 16 vCPUs (AMD EPYC, Intel Xeon).", "RPBE single point on a slab, with a search for lower electronic states, 2 runs (90 to 94 atoms): 1,175 to 1,525 s each on 16 vCPUs (AMD EPYC, Intel Xeon).", "rev-vdW-DF2 force constants of an adsorbate by finite differences in the DFT code (94 atoms): 3,792 s on 16 vCPUs (Intel Xeon)."]}